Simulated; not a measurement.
{"property": "capture of carriers at a defect's level", "host": "silicon", "formula": "Si", "space_group": "Fd-3m", "defect": "Ge on a site of Si next to In on a site of Si", "symbol": "Ge_Si–In_Si", "level": "(0/-1)", "series": ["Capture at the levels of Ge_Si–In_Si in silicon", "Capture at the (0/-1) level of Ge_Si in silicon, alone and with a neighbouring defect", "Capture at the (0/-1) level of In_Si in silicon, alone and with a neighbouring defect"], "method": "Every value is calculated by DFT, and not measured, in our plane-wave PAW DFT code. Each is under its method's name: the screened hybrid HSE06; DD-r²SCAN, which is r²SCAN with a share of 1/ε∞ = 0.089 of unscreened exact exchange; the middle-range hybrid HISS; or plain r²SCAN, whose gap is too narrow. The cell has 216 sites, on r²SCAN's lattice, with a shifted 2×2×2 k-mesh and smooth cutoffs centred on 300 eV (HSE06 and HISS) and 360 eV (DD-r²SCAN and r²SCAN). Each charge's start came from a search of many sites, shapes and spins in r²SCAN and HSE06, on an earlier build. HSE06 relaxed those starts. To find two states that a downhill path joins, one charge's structure is then given the other charge and relaxed. Each method relaxed both states at those spins, and followed each along the line through the minima, with closed shells kept unpolarised. Lower electronic states were searched for at both minima's structures, and not at the other points. The points take a looser SCF tolerance than the default, which moved a test's energy by under 0.2 meV. Where the carrier leaves its orbital on the defect, the difference of the two curves is extended as a straight line. Levels have Kumagai and Oba's correction (Phys. Rev. B 89, 195205), and count from that method's own band edges. Cross-sections follow Alkauskas, Yan and Van de Walle (Phys. Rev. B 90, 075202), on each method's anharmonic curves. All take HSE06's electron–phonon coupling with the bands within 26 meV of the edge, uncorrected for the cell's charge, and a point charge's Sommerfeld factor at HSE06's harmonic mean mass. That analysis is by our own code. There is no spin–orbit coupling, dispersion term, vibrational entropy or narrowing of the gap by vibrations.", "lab_check": {"result": "This kind missed most of the marks that were set before it was compared with measurements. Only its levels passed. The figures are HSE06's, mostly for Si, Ge and GaN, and no gate oxide or silicon nitride was checked.", "levels": "Passed in HSE06 and DD-r²SCAN, and missed in the other two. 55 of 57 were found, and missed by 0.13 eV on average (10% of the gap), and by up to 0.67. DD-r²SCAN's missed by 0.13, HISS's by 0.18 and r²SCAN's by 0.28. Differences within a host missed by 0.14 eV, which is 90% of their mean size, though those over 0.2 eV had the right sign in 93% of pairs. The only three in oxides (Ga₂O₃ and ZnO) were all about 0.4 eV too shallow (34 to 71% of their depth). HSE06's gaps of GaN and AlN are 8% too narrow, and the other hybrids' 5 to 16% too wide. Oxides' gaps may be further off.", "relaxation_energies": "Missed. 20 were too large by 0.17 eV on average (53% of the measured mean), as an offset and not a factor, and the other hybrids' were larger still. In GaN about 0.07 eV of that comes from how the measured ones are defined. Changes within a host were good to 28%, and those over 0.1 eV had the right sign in 96% of pairs. Ten phonon energies were 37% too low, largely as they leave out the ions beyond the cell.", "light": "Missed. All 16 energies were too low, by 0.45 eV on average (17%; DD-r²SCAN's missed by 12% and HISS's by 11%) and by up to 1.3 in ZnO, though changes over 0.2 eV within a host all had the right sign. Ten widths in GaN were within 11% on average, but their order was unreliable.", "cross_sections": "Missed badly. 30 of 44 got a value. The 16 that release under three times their relaxation energy were off by a median factor of 10, and by up to 10⁵. The other 14 were off by a median factor of about 6,000, and by up to 10¹⁰ or more, nearly all too low, as were all 7 at attractive centres.", "barriers": "Missed. The cross-sections' own had a value for only 11, which missed by 0.02 eV on average, or as much as their size. Of the 16 classical barriers on the curves, 8 were under 0.1 eV, and the rest were 0.12 to 2.3 eV. So a high barrier or a small cross-section here doesn't show that the real capture is slow."}, "known_error": "A random sample, of 69 levels of 25 defects, was repeated in HSE06 in a cell about twice as large, at one k-point. In gaps over 2 eV the levels moved by 0.3% of the gap on average, the relaxation energies by 1.5% of their mean and the barriers by 5% of theirs. In narrower gaps those were 1.3%, 7% and 27%, the last mostly in a few cases. Cross-sections typically moved under twofold, but at worst by over 10⁵ (in Ge). By the later, fuller set of those repeats, about one in nine distances between the minima, and one in seven Huang–Rhys factors, moved by 10% or more. Searching 26 crossings in all coordinates changed their barriers by about 20% of their mean, and lowered 5 by over 0.1 eV. In a small cell, VASP's HSE06 repeated 172 sums of the two relaxation energies to 0.3% of their mean in the wider gaps, and to 0.5% in the narrower. In one more it ended in another electronic state, and was 55% higher. A barrier that rests on an extended curve is rough. Searching 61 defects again, with three times the random moves, found a lower state at 7 of their 183 stable charges (4%).", "definitions": "Q is the mass-weighted distance along the straight line from the higher charge's minimum (x = 0) to the lower's (x = 1). A charge's relaxation energy is its energy at the other's structure above its own minimum. Its phonon energy is from the cell's curvature along Q about that minimum, and its Huang–Rhys factor counts the phonons in its relaxation. A barrier on the curves is the least classical energy at which the two states meet, with the carrier at its band's edge. Tunnelling or a crossing off the line can make a real activation energy far lower, and a repulsive centre's field adds to it. Marcus's is (released − λ)²/4λ, for the mean relaxation energy λ, where the two are within twofold. A capture is inverted if it releases more than the final charge's relaxation energy. Light's energies are vertical ones, between the level and that band's edge. They're given where they lie in the gap and both charges keep the carrier on the defect, and don't show that it glows. A width is at half height, for a Gaussian. It takes one vibration along the line for all those in the cell, and so is narrower than they would give wherever soft and stiff ones both take part. A cross-section is for direct capture by many phonons alone, into one final structure, and is the coefficient over √(3kT/m), with the density-of-states mass. It leaves out capture through excited or hydrogen-like states, other vibrations, Auger capture and light, so a real one can be far larger. The carrier is taken to be in its band, though many oxides trap holes by themselves. A host's atom between the sites, with an empty site beside it, has sometimes just swung aside by about 1 Å, with its bonds whole. A small v is a vacancy.", "notes_with_values_in_HSE06_unless_they_name_another_method": ["Some of these results are doubtful; see the notes after them."], "band_gap_eV": {"HSE06": 1.14, "DD-r²SCAN": 1.15, "HISS": 1.42, "r²SCAN": 0.77}, "level_above_valence_band_eV": {"HSE06": 0.17, "DD-r²SCAN": 0.17, "HISS": 0.26}, "distance_between_the_minima_u½Å": {"HSE06": 1.3, "DD-r²SCAN": 1.17, "HISS": 1.48}, "longest_move_of_an_atom_Å": {"HSE06": 0.08, "DD-r²SCAN": 0.07, "HISS": 0.09}, "states": [{"charge": 0, "net_spin_μB": 1, "structure_in_HSE06": "One Ge lies on a 4-fold site of Si, with 3 Si at 2.37 Å and 1 In at 2.69 Å. One In lies on a 4-fold site of Si, with 3 Si at 2.51 Å and 1 Ge at 2.69 Å. Those two atoms are 2.69 Å apart.", "relaxation_is_a_rough_one_from_an_extended_curve_in": "HSE06, DD-r²SCAN and HISS", "relaxation_energy_eV": {"HSE06": 0.11, "HISS": 0.14}, "phonon_energy_meV": {"HSE06": 22, "DD-r²SCAN": 21, "HISS": 23}, "Huang_Rhys_factor": {"HSE06": 4.9, "DD-r²SCAN": 1.8, "HISS": 6.3}}, {"charge": -1, "net_spin_μB": 0, "structure_in_HSE06": "One Ge lies on a 4-fold site of Si, with 3 Si at 2.37 Å and 1 In at 2.55 Å. One In lies on a 4-fold site of Si, with 3 Si at 2.51 Å and 1 Ge at 2.55 Å. Those two atoms are 2.55 Å apart.", "relaxation_energy_eV": {"HSE06": 0.14, "DD-r²SCAN": 0.12, "HISS": 0.19}, "phonon_energy_meV": {"HSE06": 28, "DD-r²SCAN": 28, "HISS": 29}, "Huang_Rhys_factor": {"HSE06": 5.1, "DD-r²SCAN": 4.3, "HISS": 6.7}}], "electron_capture": {"reaction": "Ge_Si–In_Si(0) + e⁻ → Ge_Si–In_Si(-1)", "centre": "neutral", "energy_released_eV": {"HSE06": 0.97, "DD-r²SCAN": 0.98, "HISS": 1.15}, "barrier_rests_on_an_extended_curve_in": "HSE06, DD-r²SCAN and HISS", "barrier_on_the_curves_eV": {"HSE06": 0.94, "DD-r²SCAN": 1.08, "HISS": 1.06}, "Marcus's_barrier_eV": {"HSE06": 1.44, "HISS": 1.45}, "emitted_light_eV": {"HSE06": 0.83, "DD-r²SCAN": 0.86, "HISS": 0.96}, "its_width_at_0_K_eV": {"HSE06": 0.15, "DD-r²SCAN": 0.15, "HISS": 0.17}, "doubts_on_the_cross_section": "In HSE06 the capture releases over three times its relaxation energy, where one vibration gives far too little, and other routes usually take over.", "direct_multiphonon_cross_section_at_300_K_cm²": {"HSE06": "under 1e-24", "DD-r²SCAN": "under 1e-24", "HISS": "under 1e-24"}, "in_HSE06": {"coupling_eV_per_u½Å": 0.0061, "coupling_taken_at": "Ge_Si–In_Si(0)", "Sommerfeld_factor_at_300_K": 1.0}}, "hole_capture": {"reaction": "Ge_Si–In_Si(-1) + h⁺ → Ge_Si–In_Si(0)", "centre": "attractive", "energy_released_eV": {"HSE06": 0.17, "DD-r²SCAN": 0.17, "HISS": 0.26}, "barrier_rests_on_an_extended_curve_in": "HSE06, DD-r²SCAN and HISS", "barrier_on_the_curves_eV": {"HSE06": 0.01, "HISS": 0.03}, "Marcus's_barrier_eV": {"HSE06": 0.0, "HISS": 0.01}, "absorbed_light_that_frees_the_carrier_eV": {"HSE06": 0.31, "DD-r²SCAN": 0.29, "HISS": 0.46}, "doubts_on_the_cross_section": "A value over 7.5e-14 cm² passes what s-wave scattering allows at 300 K, so it only shows that the capture is very fast.", "direct_multiphonon_cross_section_at_300_K_cm²": {"HSE06": 5.6e-13, "HISS": 3.9e-13}, "its_range_among_the_hybrids_in_decades": 1.2, "in_HSE06": {"coupling_eV_per_u½Å": 0.057, "coupling_taken_at": "Ge_Si–In_Si(0)", "Sommerfeld_factor_at_300_K": 6.9, "coefficient_at_300_K_cm³_per_s": 8.8e-06, "cross_section_cm²": {"150 K": 1.1e-12, "450 K": 3.6e-13}, "its_activation_energy_near_300_K_eV": -0.03}}, "agreement_between_methods": {"the_level_lies": {"in the gap's lower half": "HSE06, DD-r²SCAN and HISS"}, "the_lower_barrier_on_the_curves_is": {"the hole's": "HSE06, DD-r²SCAN and HISS"}, "the_electron's_capture_is": {"inverted": "HSE06, DD-r²SCAN and HISS"}, "the_hole's_capture_is": {"inverted": "HSE06, DD-r²SCAN and HISS"}, "range_of_λ_among_the_hybrids_as_percent_of_its_mean": 73}, "atoms_in_HSE06": {"orbital_that_takes_the_carrier": "By Löwdin's projections at x = 0.5 and one k-point, which can make like atoms differ, it has 20% on Ge1 (mostly p) and 11% on In1 (mostly p), and 18% on the half of the atoms that is furthest from the defect.", "bonds_and_near_distances_that_change_most_Å_from_0_to_-1": ["Ge1–In1 2.685 → 2.549", "Si8–Si1 2.362 → 2.337", "Si9–Si2 2.361 → 2.337", "Si3–Si7 2.361 → 2.337", "Si10–Si4 2.350 → 2.329", "Si11–Si6 2.350 → 2.329"], "columns": "atom | place at x = 0, in Å from the defect's middle | move to x = 1, in Å | moments at x = 0 and 1, in μB", "nearest_atoms": ["Ge1 | 0.78 -0.78 -0.78 | -0.04 0.04 0.04 | 0.22 0.00", "In1 | -0.78 0.78 0.78 | 0.03 -0.04 -0.03 | 0.13 0.00", "Si1 | 2.05 0.76 -2.05 | 0.01 -0.05 -0.01 | 0.03 0.00", "Si2 | -0.76 -2.05 -2.05 | 0.05 -0.01 -0.01 | 0.03 0.00", "Si3 | 2.05 -2.05 0.76 | 0.01 -0.01 -0.05 | 0.03 0.00", "Si4 | -2.17 2.16 -0.79 | -0.01 0.01 0.04 | 0.03 0.00", "Si5 | 0.79 2.16 2.16 | -0.04 0.01 0.01 | 0.03 0.00", "Si6 | -2.17 -0.79 2.17 | -0.01 0.04 0.01 | 0.03 0.00", "Si7 | 3.39 -3.39 -0.65 | 0.01 -0.01 0.00 | 0.03 0.00", "Si8 | 3.39 -0.65 -3.39 | 0.01 0.00 -0.01 | 0.03 0.00", "Si9 | 0.65 -3.39 -3.39 | 0.00 -0.01 -0.01 | 0.03 0.00", "Si10 | -3.45 3.45 0.69 | -0.01 0.01 0.00 | 0.02 0.00", "Si11 | -3.45 0.69 3.45 | -0.01 0.00 0.01 | 0.02 0.00"]}, "curves_in_HSE06": {"columns": "x | Q in u½Å | the cell's energy in eV above its own minimum, of Ge_Si–In_Si(0) | of Ge_Si–In_Si(-1). Brackets mark a point that the curve leaves out, as one charge's electrons are changing their state there or before it, and a dash one that wasn't obtained.", "points": ["-5.56 | -7.20 | 2.559 | –", "-3.91 | -5.07 | 1.368 | (2.409)", "-2.49 | -3.23 | 0.587 | 1.398", "-1.19 | -1.54 | 0.138 | 0.612", "0.00 | 0.00 | 0.000 | 0.141", "0.25 | 0.32 | 0.006 | 0.081", "0.50 | 0.65 | 0.024 | 0.037", "0.75 | 0.97 | (0.033) | 0.009", "1.00 | 1.30 | (0.056) | 0.000", "1.98 | 2.56 | (0.219) | 0.158", "2.87 | 3.72 | – | 0.634", "3.70 | 4.79 | – | 1.438", "4.49 | 5.82 | – | 2.648"]}, "host_crystal": {"primitive_cell_Å": ["0.0000 2.7221 -2.7221", "-2.7221 -2.7221 0.0000", "0.0000 2.7221 2.7221"], "supercell_matrix": [[-3, -6, -3], [-3, 0, 3], [-3, 0, -3]], "nearest_image_Å": 16.3, "means_over_directions_in_HSE06": {"optical_permittivity": 11.22, "static_permittivity": 11.2}, "masses_of_one_band_and_valley_in_HSE06": {"electron": {"density_of_states": 0.32, "harmonic_mean": 0.26}, "hole": {"density_of_states": 0.57, "harmonic_mean": 0.22}}}, "notes_on_the_results": {"notes_with_values_in_HSE06_unless_they_name_another_method": ["In HSE06 the curves leave out one or more points at or between the minima, from where the energy or slope breaks from their trend, so barriers beyond that are less sure.", "In r²SCAN a carrier spread over the cell on relaxing, so there are no values."]}, "run_times": ["HSE06 relaxation and search for lower electronic states in our DFT code, 3 runs (216 atoms): 25 to 36 s each on one H100.", "HSE06 in our DFT code: both charges' relaxations, the points of both curves, and the searches for lower electronic states (216 atoms): 269 s on one H100.", "HSE06 relaxation of the perfect supercell, and band edges in the primitive cell, in our DFT code (216 atoms): 23 s on one H200.", "HSE06 electron–phonon couplings with the band edges in our DFT code (216 atoms): 235 s on one H100.", "DD-r²SCAN in our DFT code: both charges' relaxations, the points of both curves, and the searches for lower electronic states (216 atoms): 520 s on one H100.", "DD-r²SCAN relaxation of the perfect supercell, and band edges in the primitive cell, in our DFT code (216 atoms): 19 s on one H200.", "HISS in our DFT code: both charges' relaxations, the points of both curves, and the searches for lower electronic states (216 atoms): 307 s on one H100.", "HISS relaxation of the perfect supercell, and band edges in the primitive cell, in our DFT code (216 atoms): 29 s on one H100.", "r²SCAN in our DFT code: both charges' relaxations, the points of both curves, and the searches for lower electronic states (216 atoms): 2,212 s on 32 vCPUs (AMD EPYC 9755).", "r²SCAN relaxation of the perfect supercell, and band edges in the primitive cell, in our DFT code (216 atoms): 34 s on 32 vCPUs (AMD EPYC)."]}